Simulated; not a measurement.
{"formula": "Sr2RhF8", "space_group": "C2/m", "property": "a calculation that gave no result", "of": {"calculation": "magnetocrystalline anisotropy", "settings": {"functional": "r2SCAN", "self-consistent": false}}, "method": {"name": "magnetocrystalline anisotropy, for the crystal as relaxed in r²SCAN", "program": "dft"}, "notes": ["The remaining notes are on the crystal's structure and ground state.", "r²SCAN can choose the wrong magnetic order, or give one to a crystal that really has none."], "caution": "The crystal's structure or ground state is in some doubt; see the notes after the results.", "structure": {"cell": {"a": 10.079, "b": 7.609, "c": 4.692, "beta": 110.11}, "sites": [["Sr", "4i", 0.3386, 0, 0.6388], ["Rh", "2a", 0, 0, 0], ["F", "4i", 0.1143, 0, 0.758], ["F", "4i", 0.4088, 0, 0.1903], ["F", "8j", 0.1264, 0.1749, 0.2542]], "relaxed_in": "r²SCAN", "starting_structure": "a calculated one from the Alexandria database"}, "ground_state": {"method": "r²SCAN", "program": "dft", "energy_above_hull_meV_per_atom": 19, "magnetic_order": "antiferromagnetic"}, "notes_on_the_results": {"notes": ["The anisotropy is not settled, since second variation couldn't be solved, and self-consistent runs alone aren't made for an order of so low a symmetry. The finest k-mesh has 48 points, with a smearing of 0.05 eV.", "The remaining notes are on the crystal's structure and ground state.", "Without a U, the gap in r²SCAN of a compound with moments on an open d shell can be several times too narrow.", "The ground state leaves out spin–orbit coupling, which is strong on Rh, and can change or remove the moments, and with them the order and any gap."]}, "run_times": {"this_calculation": ["r²SCAN single point with force-theorem magnetic anisotropy, stopped by an error (22 atoms, 48 k-points, spin-polarised): 54 s on 16 vCPUs (AMD EPYC).", "r²SCAN single point (22 atoms, 48 k-points, spin-polarised): 16 s on 16 vCPUs (AMD EPYC).", "pymatgen, Ewald sums of magnetic dipoles: 1 s on 4 vCPUs (AMD EPYC).", "Together these used 19 vCPU-minutes."]}}